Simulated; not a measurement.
{"formula": "K3BiPu2Te6", "space_group": "C2/m", "property": "refractive index and optical absorption", "method": {"name": "r²SCAN+rVV10 by independent particles, moved to HSE06's gap, without excitons, local fields, phonons or spin–orbit coupling", "program": "dft", "known_error": "We have no test on magnets, and in our tests on 54 other crystals with direct gaps over 1.2 eV, it missed the refractive index measured below the gap by 3% on average."}, "notes": ["Spin–orbit coupling, which is left out, splits a partly filled f shell, and may change the gap and this spectrum markedly.", "The onsets share the error of HSE06's gap. We have no test on such magnets, and in our tests on four magnetic dioxides of actinides HSE06 missed the measured gap by 0.3 eV on average.", "The remaining notes are on the crystal's structure and ground state.", "A partly filled 5f shell has several states in r²SCAN, and a calculation can end in one that is up to 0.1 eV per atom above the lowest, with another gap and another ranking of the magnetic orders.", "With moments on an open 5f shell, the gap in r²SCAN+rVV10 was typically one to two thirds of HSE06's in our tests, both without spin–orbit coupling, which may narrow them.", "r²SCAN+rVV10 can choose the wrong magnetic order, or give one to a crystal that really has none."], "caution": "Some of these results are doubtful; see the notes after them.", "values": {"refractive_index_at_long_wavelengths": 2.53, "electronic_permittivity": 6.38, "refractive_index_at_589_nm": 2.79, "refractive_index_at_589_nm_by_polarisation": {"perpendicular to the ab plane": 2.52, "along b": 2.87, "along a": 2.96}, "birefringence_at_long_wavelengths": 0.238, "birefringence_at_589_nm": 0.441, "abbe_number": null, "onset_of_direct_absorption_at_1_per_μm_eV": 2.15, "onset_above_band_gap_eV": 0.06, "onset_of_direct_absorption_at_10_per_μm_eV": 3.27, "direct_absorption_at_589_nm_per_μm": 0.36, "efficiency_of_an_ideal_solar_cell_0.5_μm_thick_by_direct_absorption_percent": 15.7}, "structure": {"cell": {"a": 7.878, "b": 13.861, "c": 8.482, "beta": 108.48}, "sites": [["K", "2a", 0, 0, 0], ["K", "4g", 0, 0.3338, 0], ["Bi", "2d", 0, 0.5, 0.5], ["Pu", "4h", 0, 0.1667, 0.5], ["Te", "4i", 0.2372, 0, 0.7143], ["Te", "8j", 0.2379, 0.3342, 0.7142]], "relaxed_in": "r²SCAN+rVV10", "starting_structure": "a calculated one from the Alexandria database"}, "ground_state": {"method": "r²SCAN+rVV10", "program": "dft", "energy_above_hull_meV_per_atom": 3, "magnetic_order": "antiferromagnetic"}, "notes_on_the_results": {"notes": ["Every transition is moved up by 1.35 eV, which makes the least direct gap 2.10 eV, as in HSE06. That is also its band gap, to within 0.02 eV.", "The transition across r²SCAN+rVV10's least direct gap is forbidden or nearly so: its Kane energy 2|p|²/m is under 0.01 eV. The first transition at that point whose mean Kane energy is 1 eV or more lies 2.05 eV higher.", "Some polarisation reaches 1 per μm at 2.11 eV, and at 2.89 eV all of them do, a spread of 0.79 eV. The first polarisation lies at 8° from a and the last nearly perpendicular to the ab plane, 90° apart. In between, the strongest absorption falls back to 1.6 per μm, at 2.57 eV.", "Up to 9 eV, the mean ε₂, smoothed by 0.1 eV, has peaks of 18 at 4.8 eV and 6.5 at 7.8 eV.", "Light of 589 nm lies above the direct gap, so the index there is the real part of a complex one, which we haven't tested and which can change fast with the wavelength. The mean index rises by 0.1656 from 656 to 486 nm, for an Abbe number of 10.8, which doesn't count, since the crystal absorbs at or near those wavelengths.", "Sunlight (AM1.5G) offers 12.6 mA/cm² above the band gap of 2.09 eV, of which a film 500 nm thick on a mirror, with no reflection at its front, absorbs 9.5. With only the radiative loss of a perfect absorber with that gap, a film's efficiency would be 15.7%. That is as uncertain as the absorption near the edge.", "The shift exceeds the gap that it corrects, so the strength of the absorption near the edge is uncertain. Where that absorption is strong, the index is uncertain too, even at long wavelengths. In a magnet one shift for all transitions is crude, and those within an ion's own shell, which colour many such crystals, are missing. With Bi and Pu, spin–orbit coupling could lower the edge by anything from almost nothing to about 1.2 eV, and no value from this spectrum is corrected for that. If p, d or f levels of Bi, Pu and Te form a band edge, spin–orbit coupling mixes them, which can brighten a weak or forbidden transition, though not one that parity forbids, and can shrink the spread between polarisations. r²SCAN+rVV10 misplaces the f levels of Pu, so the transitions from or to them are unreliable.", "The remaining notes are on the crystal's structure and ground state.", "The ground state's moments on plutonium are the spins alone, without the orbital moments that spin–orbit coupling brings. The real moments on plutonium, and their order, may be quite different, or they may vanish.", "The ground state's band edges weren't searched for again with spin–orbit coupling, so its gap with that may be too wide."]}, "run_times": {"this_property": ["HSE06 single point with band energies, 2 runs (24 atoms, 8 k-points, bands at 4 k-points, spin-polarised): 23 to 25 min each on 32 vCPUs (Intel Xeon).", "PBEsol+U single point, 8 runs (24 atoms, 4 k-points, spin-polarised): 39 s to 13 min each on 4 vCPUs (Intel Xeon), summing to 42 min.", "PBEsol+U single point (24 atoms, 4 k-points, spin-polarised): 3.2 min on 16 vCPUs (Intel Xeon).", "PBEsol+U search for the lowest filling of the orbitals (24 atoms, 4 k-points, spin-polarised, light settings): 7.4 min on 4 vCPUs (Intel Xeon).", "r²SCAN+rVV10 single point with independent-particle optics, 2 runs (24 atoms, 48 k-points, spin-polarised): 4.2 min (1 k-point for the optics, 89 empty bands) and 80 min (196 empty bands, k·p interpolation between the k-points) on 16 vCPUs (Intel Xeon).", "Together these used 52 vCPU-hours."]}}